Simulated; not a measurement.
{"formula": "NaAuH2", "space_group": "R-3m", "property": "band gap under pressure", "method": {"name": "r²SCAN, from cells of slightly less and more volume with the shape and atoms relaxed, at 0 K", "program": "dft", "known_error": "In our tests of r²SCAN on nine mostly stiff crystals without moments, the gap's dE/d ln V was on average 1.0 eV from the measured one and its dE/dP 7 meV per GPa, though a soft crystal's error per GPa can be many times that."}, "notes": ["The slopes leave out spin–orbit coupling, which can change them.", "The remaining notes are on the crystal's structure and ground state.", "The gap in r²SCAN is typically 20 to 30% too narrow, by our tests.", "With spin–orbit coupling a gap in r²SCAN is usually too narrow, so it needn't be nearer the real one than the gap without."], "values": {"gap_slope_with_pressure_meV_per_GPa": -181, "gap_slope_with_log_volume_eV": 3.75, "least_direct_gap_slope_with_log_volume_eV": 3.76, "hydrostatic_bulk_modulus_GPa": 20.8}, "structure": {"cell": {"a": 3.647, "c": 15.051}, "sites": [["Na", "3a", 0, 0, 0], ["Au", "3b", 0, 0, 0.5], ["H", "6c", 0, 0, 0.3914]], "relaxed_in": "r²SCAN", "starting_structure": "a calculated one, made by putting other elements into a structure from the Materials Project or the Crystallography Open Database and relaxing it with the learned potential PET-OMat"}, "ground_state": {"method": "r²SCAN", "program": "dft", "energy_above_hull_meV_per_atom": 0, "band_gap_eV": 2.2, "band_gap_with_spin_orbit_eV": 2.03, "magnetic_order": "none"}, "notes_on_the_results": {"notes": ["With 2% less and more volume (steps of 0.02 in ln V), and the shape and atoms relaxed, the pressure changes by +0.44 and −0.39 GPa, which is a bulk modulus of 20.8 GPa. Each 1% of volume changes a by 0.48% and c by 0.03%.", "The r²SCAN gap changes by −78 meV when squeezed and by +72 meV when stretched, so dE/d ln V is 3.75 eV and dE/dP is −180.6 meV per GPa.", "The least direct gap changes by −76 meV when squeezed and by +74 meV when stretched, so its dE/d ln V is 3.76 eV and its dE/dP is −181.0 meV per GPa."]}, "run_times": {"this_property": ["r²SCAN relaxation in a fixed cell, 5 runs (4 atoms, 700 k-points): from 7 s (2 steps) to 16 s (3 steps) on 4 vCPUs (Intel Xeon), summing to 50 s.", "r²SCAN single point with band energies, 3 runs (4 atoms, 196 k-points): from 5 s (bands at 53 k-points) to 5 s (bands at 54 k-points) on 4 vCPUs (Intel Xeon), summing to 15 s.", "Together these used 4.3 vCPU-minutes."]}}